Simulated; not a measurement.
{"formula": "Pd5Si", "space_group": "C2/m", "property": "plasma frequency and Fermi velocity", "method": {"name": "r²SCAN", "program": "The DFT code and BoltzTraP2 26.3.1", "known_error": "In our tests on 28 metals, its plasma frequencies missed the measured ones by 13% in the median and were mostly too high, most of all in the magnets Fe and FeSn, at 1.7 and 2.6 times the measured."}, "notes": ["BoltzTraP2 interpolated the bands from 7345 irreducible k-points. The sums over the Fermi surface are at 300 K, without spin–orbit coupling. The plasma frequency is Drude's, unscreened. All electrons are taken to have one mean free path λ, which isn't calculated. Correlations that make electrons heavier are left out."], "values": {"plasma_frequency_eV": 4.11, "rms_fermi_velocity_1e5_m_per_s": 4.44, "resistivity_times_mean_free_path_1e-16_ohm_m2": 13.7, "lowest_plasma_frequency_eV": 3.82, "highest_plasma_frequency_eV": 4.39, "resistivity_times_mean_free_path_along_best_axis_1e-16_ohm_m2": 12.3, "resistivity_times_mean_free_path_along_worst_axis_1e-16_ohm_m2": 15.3}, "structure": {"cell": {"a": 5.467, "b": 7.74, "c": 8.379, "beta": 99.91}, "sites": [["Pd", "4g", 0, 0.1799, 0], ["Pd", "4i", 0.2534, 0, 0.5017], ["Pd", "4i", 0.3588, 0, 0.8509], ["Pd", "8j", 0.0463, 0.2431, 0.6774], ["Si", "4i", 0.2214, 0, 0.2115]], "relaxed_in": "r²SCAN", "starting_structure": "a calculated one, made by putting other elements into a structure from the Materials Project or the Crystallography Open Database and relaxing it with the learned potential PET-OMat"}, "ground_state": {"method": "r²SCAN", "program": "dft", "energy_above_hull_meV_per_atom": 9, "magnetic_order": "none"}, "notes_on_the_results": {"notes": ["The plasma frequency is 4.39 eV at 2° from c, 4.10 at 2° from the normal to the bc plane and 3.82 along b, with a root mean square of 4.11.", "The resistivity times λ is 12.3 × 10⁻¹⁶ Ω m² at 11° from c, 13.9 at 11° from the normal to the bc plane and 15.3 along b, with a harmonic mean of 13.7."]}, "run_times": {"this_property": ["r²SCAN single point with band energies, 21 runs (12 atoms, 252 k-points): from 13 s (bands at 130 k-points) to 82 s (bands at 817 k-points) on 16 vCPUs, summing to 10 min.", "BoltzTraP2, band interpolation and Boltzmann transport, 4 runs (12 atoms, 10 bands): from 7 s (130 irreducible k-points) to 52 s (2,613 irreducible k-points) on 4 vCPUs (AMD EPYC), summing to 77 s.", "BoltzTraP2, band interpolation and Boltzmann transport (12 atoms, 10 bands, 7,345 irreducible k-points): 2.2 min on 32 vCPUs (Intel Xeon).", "Together these used 4.0 vCPU-hours."]}}